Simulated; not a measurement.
{"formula": "Cr2AlC", "space_group": "P6_3/mmc", "property": "the elastic constants, and the bulk, shear and Young's moduli, in a hybrid", "method": {"name": "small strains in a hybrid, starting from the crystal as relaxed in B3LYP", "program": "dft", "run_in": "B3LYP", "in_general": "The crystal is strained slightly along each independent direction, in the hybrid that relaxed it and its own magnetic order. Each cell's atoms are relaxed on a coarse k-mesh, and r²SCAN's change of stress on a fine one corrects for that, except in a magnetic or correlated insulator, or where a strain nearly closes r²SCAN's gap. The moduli are Hill's means at 0 K. The DFT code relaxes the crystal and each strained cell's atoms, and gives the stresses. Our own scripts combine them and fit the constants.", "caveats": ["Those differ slightly, which adds to the error of any difference between the runs, and can by itself fail a check."]}, "caution": "Some of these results are doubtful; see the notes after them.", "values": {"bulk_modulus_in_GPa": null, "shear_modulus_in_GPa": null, "Young's_modulus_in_GPa": null}, "structure": {"cell": {"a": 2.898, "c": 12.899}, "sites": [["Cr", "4f", "1/3", "2/3", 0.5867], ["Al", "2c", "1/3", "2/3", 0.25], ["C", "2a", 0, 0, 0]], "relaxed_in": "B3LYP", "starting_structure": "a calculated one from the Materials Project"}, "notes_on_the_results": {"notes": ["There are no reliable elastic constants in B3LYP. A strained cell lies 5.9 meV per atom lower than it would if its stress were linear in the strain, so the stresses give no reliable elastic constants. That can happen where a strain lets an open shell's orbitals or spins settle into another state, or where the crystal is near an instability.", "A linear fit to the stresses all the same gives, in GPa, C₁₁ = 273, C₁₂ = 47.5, C₁₃ = 40.5, C₃₃ = 225, C₄₄ = 105 (atoms relaxed under strains of about 2%, x along a and y in the plane of a and b, averaged over magnetic domains). Hill's mean of those gives a bulk modulus of 114 GPa and a shear modulus of 107 GPa. These numbers may be far off, and don't count as results."]}, "run_times": {"this_calculation": ["r²SCAN relaxation in a fixed cell for the elastic constants, 7 runs (16 atoms, 1,200 k-points, spin-polarised): from 3.9 min (4 steps) to 9.8 min (5 steps) on 16 vCPUs, summing to 42 min.", "B3LYP relaxation in a fixed cell for the elastic constants, 7 runs (16 atoms, 32 k-points, spin-polarised): from 3.9 min (4 steps) to 22 min (10 steps) on 16 vCPUs (AMD EPYC), summing to 81 min.", "r²SCAN single point for the elastic constants, 13 runs (16 atoms, spin-polarised): from 11 s (32 k-points) to 28 s (64 k-points) on 4 vCPUs (Intel Xeon), summing to 4.2 min.", "r²SCAN single point for the elastic constants, 7 runs (16 atoms, 1,200 k-points, spin-polarised): 41 s to 4.5 min each on 16 vCPUs, summing to 15 min.", "B3LYP single point for the elastic constants, 6 runs (16 atoms, 64 k-points, spin-polarised): 6.0 to 16 min each on 16 vCPUs, summing to 59 min.", "Together these used 53 vCPU-hours."]}}